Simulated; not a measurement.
{"formula": "Ca2YPt4Ga3", "space_group": "P-4m2", "property": "relaxed structure and formation energy", "method": {"name": "r²SCAN", "program": "our DFT code", "known_error": "On alloys and other crystals with few anions or none in our tests, it missed measured formation enthalpies by 0.05 eV per atom and volumes by 1.5% on average. Its competing phases and elements may have used any of our builds. Put on one zero, their energies agreed within 0.13 meV per atom in nine of ten, but about one magnetic run in fifty ended in another state."}, "notes": ["A learned potential took the relaxation's first steps, and DFT finished it. No distortion of lower symmetry was looked for, except any that an order of spins or orbitals brings, so the crystal may be unstable against one.", "The values with spin–orbit coupling rest on a further run, with no atom moved. All the others leave it out. In our tests on six compounds, our DFT code and VASP differed by 0.01 eV per atom on average in the coupling's effect on the formation energy.", "The hull is built from a list of measured and predicted phases of these elements, in the same method. Most of those were relaxed by a learned potential and then loosely by DFT, which in a few left the potential's cell as it was.", "In our tests the cohesive energies of 22 transition metals missed by 0.4 eV per atom on average, and a compound carries its elements' errors in proportion.", "The states at the Fermi level are averaged over about 0.1 eV.", "A label such as Pt1 counts that element's sites, in the structure's order.", "The formation energy is relative to fcc Ca, hcp Y (ferromagnetic in r²SCAN, unlike the real metal; the moments lower that metal by about 40 meV per Y atom), fcc Pt and α-Ga.", "Our list of phases has no other structure of this formula, so none was compared."], "structure": {"cell": {"a": 4.212, "c": 11.329}, "sites": [["Ca", "2g", 0, 0.5, 0.2722], ["Y", "1a", 0, 0, 0], ["Pt", "1c", 0.5, 0.5, 0.5], ["Pt", "1d", 0, 0, 0.5], ["Pt", "2g", 0, 0.5, 0.8427], ["Ga", "1b", 0.5, 0.5, 0], ["Ga", "2g", 0, 0.5, 0.6244]], "relaxed_in": "r²SCAN", "before_relaxation": {"source": "a calculated one from the Alexandria database", "space_group": "P-4m2", "cell": {"a": 4.218, "c": 11.546}, "sites": [["Ca", "2g", 0, 0.5, 0.2703], ["Y", "1a", 0, 0, 0], ["Pt", "1c", 0.5, 0.5, 0.5], ["Pt", "1d", 0, 0, 0.5], ["Pt", "2g", 0, 0.5, 0.8424], ["Ga", "1b", 0.5, 0.5, 0], ["Ga", "2g", 0, 0.5, 0.6263]]}}, "values": {"formation_energy_eV_per_atom": -0.976, "energy_above_hull_meV_per_atom": 91, "cohesive_energy_eV_per_atom": 4.93, "band_gap_eV": 0.0, "states_at_fermi_level_per_eV_per_atom": 0.47, "unenhanced_sommerfeld_coefficient_mJ_per_K2_per_mol_of_atoms": 1.11, "density_g_per_cm3": 9.57, "volume_Å3_per_atom": 20.1, "magnetic_order": "none", "formation_energy_with_spin_orbit_eV_per_atom": -0.952, "band_gap_with_spin_orbit_eV": 0.0, "states_at_fermi_level_with_spin_orbit_per_eV_per_atom": 0.47, "dimensions_of_bonding": 3, "is_polar": false, "nearest_neighbours_Å": {"Pt–Ga": 2.47, "Y–Pt": 2.76, "Ca–Ga": 3.2}, "neighbours": {"Ca": "6 Ga (4 at 3.20 and 2 at 3.73 Å), 8 Pt (4 at 3.25 and 4 at 3.33 Å) and 2 Y at 3.73 Å", "Y": "4 Pt at 2.76 Å, 4 Ga at 2.98 Å and 4 Ca at 3.73 Å", "Pt1 and Pt2": "4 Ga at 2.53 Å, 4 Pt at 2.98 Å and 4 Ca at 3.33 Å [distorted cuboctahedron]", "Pt3": "3 Ga (1 at 2.47 and 2 at 2.76 Å), 2 Y at 2.76 Å and 4 Ca at 3.25 Å", "Ga1": "4 Pt at 2.76 Å, 4 Y at 2.98 Å and 4 Ca at 3.73 Å", "Ga2": "5 Pt (1 at 2.47 and 4 at 2.53 Å) and 4 Ca at 3.20 Å"}, "lowest_mixture_of_other_formulas": [{"formula": "Ca2Pt2Ga", "space_group": "C2/c", "share_of_atoms": 0.4, "formation_energy_eV_per_atom": -1.052, "structure_is_from": "the Materials Project"}, {"formula": "Y4Pt7Ga6", "space_group": "Im-3m", "share_of_atoms": 0.34, "formation_energy_eV_per_atom": -1.127, "structure_is_from": "our own calculations"}, {"formula": "CaPt2Ga2", "space_group": "P4/nmm", "share_of_atoms": 0.2, "formation_energy_eV_per_atom": -0.955, "structure_is_from": "OQMD"}, {"formula": "YPtGa", "space_group": "Pnma", "share_of_atoms": 0.06, "formation_energy_eV_per_atom": -1.203, "structure_is_from": "the Materials Project"}], "energy_above_that_mixture_meV_per_atom": 91}, "notes_on_the_results": {"notes": ["No lower state came from starting with parallel or opposed spins. The first, coarse run had moments, which died in the relaxation."]}, "run_times": {"relaxation_and_ground_state": ["The learned potential PET-MAD, first guess at the structure, which DFT may not use (10 atoms): 12 s on 4 vCPUs (AMD EPYC).", "Our DFT code, r²SCAN single point, 9 runs (10 atoms): from 15 s (196 k-points, light settings) to 47 s (196 k-points, spin-polarised, light settings) on 4 vCPUs (Intel Xeon), summing to 4.7 min.", "Our DFT code, r²SCAN single point, 3 runs (20 atoms, spin-polarised, light settings): from 31 s (98 k-points) to 59 s (128 k-points) on 16 vCPUs (Intel Xeon), summing to 2.1 min.", "Our DFT code, r²SCAN relaxation, 2 runs (10 atoms, 196 k-points, spin-polarised, 7 steps): 28 to 35 s each on 16 vCPUs (Intel Xeon).", "Our DFT code, r²SCAN single point with band energies (10 atoms, 256 k-points, bands at 121 k-points): 24 s on 16 vCPUs (Intel Xeon).", "Our DFT code, r²SCAN single point with density of states (10 atoms, 147 k-points, 1,176-point k-mesh for the density of states): 14 s on 16 vCPUs (Intel Xeon).", "Our DFT code, r²SCAN+SOC single point with density of states (10 atoms, 147 k-points, 1,176-point k-mesh for the density of states): 84 s on 16 vCPUs (Intel Xeon).", "Together these used 1.7 vCPU-hours."]}}